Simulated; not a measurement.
{"formula": "SrCaSn", "space_group": "F-43m", "property": "effective masses", "method": {"name": "r²SCAN without spin–orbit coupling or phonons, as the bare bands' conductivity masses, averaged over each edge's carriers at 300 K", "program": "The DFT code and BoltzTraP2 26.3.1", "known_error": "In our tests against HSE06 with spin–orbit coupling, r²SCAN's mean masses were 8% off for the electrons of 12 semiconductors and 13% off for the holes of nine, which were mostly too light."}, "notes": ["The distance to the next band is the least at one k-point, among the states within 0.1 eV of the edge.", "Spin–orbit coupling on its heavy atoms can change the masses markedly.", "Spin–orbit coupling splits a degenerate valence top, and in our tests on nine cubic crystals made the holes' density-of-states mass 1.8 times lighter."], "structure": {"cell": {"a": 7.784}, "sites": [["Sr", "4a", 0, 0, 0], ["Ca", "4b", 0.5, 0.5, 0.5], ["Sn", "4c", 0.25, 0.25, 0.25]], "relaxed_in": "r²SCAN", "starting_structure": "a calculated one from the Open Quantum Materials Database"}, "values": {"electron_mass_mₑ": 0.55, "electron_density_of_states_mass_mₑ": 1.1, "effective_density_of_conduction_states_at_300_K_per_cm3": 2.8e+19, "conduction_bottom_at": "X", "distance_to_the_next_conduction_band_eV": 1.05, "hole_mass_mₑ": 2.1, "hole_density_of_states_mass_mₑ": 15, "effective_density_of_valence_states_at_300_K_per_cm3": 1.5e+21, "valence_top_at": "X", "distance_to_the_next_valence_band_eV": 0.0}, "ground_state": {"method": "r²SCAN", "program": "dft", "energy_above_hull_meV_per_atom": 74, "magnetic_order": "none"}, "notes_on_the_results": {"notes": ["Two bands meet at the valence top, to within 5 meV.", "The remaining notes are on the crystal's structure and ground state.", "The crystal lies 74 meV per atom above another structure of this formula, a measured one (COD 1528699) in space group Pnma.", "At its size, the gap in r²SCAN is typically 20 to 40% too narrow, by our tests, and can be under half the real one."]}, "run_times": {"this_property": ["r²SCAN single point with band energies, 7 runs (3 atoms, 6×6×6 k-mesh): from 5 s (bands at 1 k-point) to 23 s (bands at 320 k-points) on 4 vCPUs (Intel Xeon), summing to 88 s.", "BoltzTraP2, band interpolation and Boltzmann transport (3 atoms, 4 bands, 610 irreducible k-points): 17 s on 4 vCPUs (Intel Xeon).", "Together these used 7.0 vCPU-minutes."]}}